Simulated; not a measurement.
{"series": "A metal's adatom takes a ligand from the terrace and desorbs (the metal and its face: Mo on Mo(110); the element that it takes: Cl; the atoms of that element that it already has: 1; the atoms of that element on the cell's terrace: 1)", "what_changes": "its other ligands, which are O atoms", "about": "These values are gathered from the members' own records, and the series may have further members that aren't given here. A pair of members is compared in the methods that have both. The methods disagree on it if two put it in opposite orders, each by more than any stated margin, and it's otherwise too close to tell if one is within that margin. Signs are counted likewise. A percentage is null where the mean size is within the margin. Agreement between methods doesn't show that they're right.", "quantities": [{"quantity": "the reaction energy of the ligand's uptake, to the lowest adsorbed product found, in eV", "methods_and_checks": ["Plane-wave PAW DFT on slabs in the DFT code, with no zero-point terms. A learned potential proposed the structures, r²SCAN+rVV10 converged them, and any other method is a single point on those. This sort of step hasn't been checked against measurements. In a related check of 14 measured bonds of H, O, Cl and I atoms to metals, r²SCAN+rVV10 overbound by a mean 12% (28% in the four with a halogen), where RPBE erred by 5%. RPBE has no dispersion term, so can put a state that dispersion binds, as it does a large adsorbed molecule, far too high. The methods' agreement is therefore also counted without it."], "members": [{"member": "0", "note": "Its own record lists a doubt. It counts from a form of the surface 0.18 eV below the prepared one.", "r²SCAN+rVV10": 0.08, "rev-vdW-DF2": 0.0, "RPBE": -0.06}, {"member": "1", "note": "Its own record lists a doubt. One of its adsorbed product's ligands still sits in a hollow of the terrace.", "r²SCAN+rVV10": 0.71, "rev-vdW-DF2": 0.71, "RPBE": 0.69}, {"member": "2", "note": "One of its adsorbed product's ligands still sits in a hollow of the terrace.", "r²SCAN+rVV10": 0.51, "rev-vdW-DF2": 0.44, "RPBE": 0.49}], "agreement": {"margin": 0.03, "all methods but RPBE": {"on_each_member's_sign": {"agree": 2, "disagree": 0, "too_close_to_tell": 1}, "on_each_pair's_order": {"agree": 3, "disagree": 0}}, "all methods": {"on_each_member's_sign": {"agree": 2, "disagree": 1}, "on_each_pair's_order": {"agree": 3, "disagree": 0}}, "rev-vdW-DF2 against r²SCAN+rVV10": {"on_each_member's_sign": {"agree": 2, "disagree": 0, "too_close_to_tell": 1}, "on_each_pair's_order": {"agree": 3, "disagree": 0}, "mean_difference": -0.05, "mean_absolute_difference_as_percent_of_the_mean_size": 11.5, "mean_absolute_difference_in_changes_between_members_as_percent_of_their_mean_size": 12.7}, "RPBE against r²SCAN+rVV10": {"on_each_member's_sign": {"agree": 2, "disagree": 1}, "on_each_pair's_order": {"agree": 3, "disagree": 0}, "mean_difference": -0.06, "mean_absolute_difference_as_percent_of_the_mean_size": 13.8, "mean_absolute_difference_in_changes_between_members_as_percent_of_their_mean_size": 19.0}}}, {"quantity": "the desorption energy of the lowest adsorbed product found, in eV", "methods_and_checks": ["Plane-wave PAW DFT on slabs in the DFT code, with no zero-point terms. A learned potential proposed the structures, r²SCAN+rVV10 converged them, and any other method is a single point on those. This sort of step hasn't been checked against measurements. In a related check of 14 measured bonds of H, O, Cl and I atoms to metals, r²SCAN+rVV10 overbound by a mean 12% (28% in the four with a halogen), where RPBE erred by 5%. RPBE has no dispersion term, so can put a state that dispersion binds, as it does a large adsorbed molecule, far too high. The methods' agreement is therefore also counted without it."], "members": [{"member": "0", "note": "Its own record lists a doubt.", "r²SCAN+rVV10": 5.68, "rev-vdW-DF2": 6.05, "RPBE": 4.55}, {"member": "1", "note": "Its own record lists a doubt. One of its adsorbed product's ligands still sits in a hollow of the terrace.", "r²SCAN+rVV10": 5.32, "rev-vdW-DF2": 5.08, "RPBE": 3.26}, {"member": "2", "note": "One of its adsorbed product's ligands still sits in a hollow of the terrace.", "r²SCAN+rVV10": 5.57, "rev-vdW-DF2": 4.99, "RPBE": 2.86}], "agreement": {"margin": 0.03, "all methods but RPBE": {"on_each_member's_sign": {"agree": 3, "disagree": 0}, "on_each_pair's_order": {"agree": 2, "disagree": 1}}, "all methods": {"on_each_member's_sign": {"agree": 3, "disagree": 0}, "on_each_pair's_order": {"agree": 2, "disagree": 1}}, "rev-vdW-DF2 against r²SCAN+rVV10": {"on_each_member's_sign": {"agree": 3, "disagree": 0}, "on_each_pair's_order": {"agree": 2, "disagree": 1}, "mean_difference": -0.15, "mean_absolute_difference_as_percent_of_the_mean_size": 7.2, "mean_absolute_difference_in_changes_between_members_as_percent_of_their_mean_size": 263.9}, "RPBE against r²SCAN+rVV10": {"on_each_member's_sign": {"agree": 3, "disagree": 0}, "on_each_pair's_order": {"agree": 2, "disagree": 1}, "mean_difference": -1.97, "mean_absolute_difference_as_percent_of_the_mean_size": 35.6, "mean_absolute_difference_in_changes_between_members_as_percent_of_their_mean_size": 438.9}}}, {"quantity": "the reaction energy, to the product in the gas, in eV", "methods_and_checks": ["Plane-wave PAW DFT on slabs in the DFT code, with no zero-point terms. A learned potential proposed the structures, r²SCAN+rVV10 converged them, and any other method is a single point on those. This sort of step hasn't been checked against measurements. In a related check of 14 measured bonds of H, O, Cl and I atoms to metals, r²SCAN+rVV10 overbound by a mean 12% (28% in the four with a halogen), where RPBE erred by 5%. RPBE has no dispersion term, so can put a state that dispersion binds, as it does a large adsorbed molecule, far too high. The methods' agreement is therefore also counted without it."], "members": [{"member": "0", "note": "Its own record lists a doubt. It counts from a form of the surface 0.18 eV below the prepared one.", "r²SCAN+rVV10": 5.76, "rev-vdW-DF2": 6.06, "RPBE": 4.49}, {"member": "1", "note": "Its own record lists a doubt. One of its adsorbed product's ligands still sits in a hollow of the terrace.", "r²SCAN+rVV10": 6.03, "rev-vdW-DF2": 5.79, "RPBE": 3.95}, {"member": "2", "note": "One of its adsorbed product's ligands still sits in a hollow of the terrace.", "r²SCAN+rVV10": 6.08, "rev-vdW-DF2": 5.43, "RPBE": 3.35}], "agreement": {"margin": 0.03, "all methods but RPBE": {"on_each_member's_sign": {"agree": 3, "disagree": 0}, "on_each_pair's_order": {"agree": 0, "disagree": 3}}, "all methods": {"on_each_member's_sign": {"agree": 3, "disagree": 0}, "on_each_pair's_order": {"agree": 0, "disagree": 3}}, "rev-vdW-DF2 against r²SCAN+rVV10": {"on_each_member's_sign": {"agree": 3, "disagree": 0}, "on_each_pair's_order": {"agree": 0, "disagree": 3}, "mean_difference": -0.197, "mean_absolute_difference_as_percent_of_the_mean_size": 6.7, "mean_absolute_difference_in_changes_between_members_as_percent_of_their_mean_size": 296.9}, "RPBE against r²SCAN+rVV10": {"on_each_member's_sign": {"agree": 3, "disagree": 0}, "on_each_pair's_order": {"agree": 0, "disagree": 3}, "mean_difference": -2.03, "mean_absolute_difference_as_percent_of_the_mean_size": 34.0, "mean_absolute_difference_in_changes_between_members_as_percent_of_their_mean_size": 456.2}}}]}